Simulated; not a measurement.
{"formula": "Sc3In", "space_group": "P6_3/mmc", "property": "sound speeds, the Debye temperature, and rough estimates of the thermal conductivity", "method": {"name": "Christoffel's equation for sound, starting from the crystal as relaxed in revPBE", "program": "dft", "run_in": "revPBE", "by_quantity": ["Debye temperature, longitudinal speed of sound, transverse speed of sound: revPBE, from the elastic constants"], "in_general": "The elastic constants, from strained cells in the ground state's own method, give the speeds and the Debye temperature. Cahill's model gives the conductivity of a glass, and Slack's formula a rough one for the crystal, with no scattering calculated and the anharmonicity guessed from Poisson's ratio. In our test on 51 measured crystals, with r²SCAN's elastic constants, Slack's was typically off by a factor of 2.6, either way. The ground state's own program gives the stresses. Our own scripts fit the elastic constants to them, and apply the published formulas."}, "structure": {"cell": {"a": 6.476, "c": 5.265}, "sites": [["Sc", "6h", 0.8316, 0.6632, 0.25], ["In", "2c", "1/3", "2/3", 0.25]], "relaxed_in": "revPBE", "starting_structure": "a measured one from the Crystallography Open Database"}, "values": {"longitudinal_sound_speed_of_a_polycrystal_in_km/s": 5.04, "shear_sound_speed_of_a_polycrystal_in_km/s": 2.95, "Debye_mean_of_the_sound_speeds_in_km/s": 3.27, "highest_sound_speed_in_any_direction_in_km/s": 5.13, "lowest_sound_speed_in_any_direction_in_km/s": 2.8, "acoustic_impedance_of_a_polycrystal_in_MRayl": 21.8, "Debye_temperature_from_the_elastic_constants_in_K": 337, "least_lattice_thermal_conductivity_at_300_K_by_Cahill's_model_in_W/(m_K)": 0.68, "lattice_thermal_conductivity_at_300_K_by_Slack's_formula_in_W/(m_K)": null}, "notes_on_the_results": {"notes": ["Sound, from the elastic constants by the DFT code's revPBE: in a polycrystal 5.04 km/s lengthwise and 2.95 in shear, from a bulk modulus of 59.8 GPa, a shear modulus of 37.6 GPa and a density of 4.34 g/cm³. Its acoustic impedance is 21.8 MRayl.", "The three waves' speeds in km/s are 4.96, 3.05 and 2.80 along a; 5.13, 3.05 and 3.05 along c. Over all directions they range from 2.80 to 5.13.", "Debye temperature: 337 K, from a mean speed of 3.27 km/s, which is over the single crystal's directions and weights the slowest waves most.", "Cahill's model gives 0.68 W/(m K) at 300 K for the conductivity that its lattice would have as a glass, which is roughly the least that it could have.", "In revPBE it is a metal, whose electrons carry and scatter heat, so Slack's estimate is left out."]}, "run_times": {"this_calculation": ["revPBE relaxation in a fixed cell for the elastic constants, 5 runs (8 atoms, 1,573 k-points, spin-polarised, 3 steps): 25 s to 2.1 min each on 16 vCPUs, summing to 5.1 min."]}}